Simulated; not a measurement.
{"formula": "RuP2", "space_group": "Pnnm", "property": "point defect", "of": {"defect": "S on P's site"}, "method": {"name": "r²SCAN supercell at one k-point, searched from several starting structures in PBEsol, corrected for its size, and set against HSE06's band edges", "program": "VASP 6.6.1, with our DFT code for the band edges and the permittivity, and pydefect 0.10.1 for the correction", "known_error": "Twenty donors' levels were 0.15 eV from measured ones on average, but the seven deeper than 0.1 eV were 0.4 off and the worst 1.4; formation energies were 0.5 eV off for Schottky and Frenkel pairs, nearly all in halides, and a like calculation of neutral oxygen vacancies was 0.8 eV off."}, "notes": ["Charges from +1 to −1 were calculated, in a supercell of 48 atoms whose images lie 9.7 Å apart. There, at one mean-value k-point, away from Γ, VASP relaxed nine defect structures with PBEsol, and then, with r²SCAN, the best at each charge that the defect held. A relaxation stops, often at its first step in the second functional, once it is predicted to gain under 4 meV more in the first or 8 meV in the second, and that gain is counted. One that runs out of steps may have up to 50 meV left. The size correction (after Kumagai and Oba) uses a static permittivity of 26 to 33 by axis.", "Only the nearest neighbours are listed, so longer bonds may be left out."], "caution": "Some of these results are doubtful; see the notes after them.", "structure": {"cell": {"a": 5.116, "b": 5.902, "c": 2.896}, "sites": [["Ru", "2a", 0, 0, 0], ["P", "4g", 0.1628, 0.3736, 0]], "relaxed_in": "r²SCAN", "starting_structure": "a measured one from the Crystallography Open Database"}, "values": {"host_band_gap_eV": 1.06, "stable_charges": [1, 0], "further_charges_may_be_stable": true, "transition_levels": [{"charges": "+1/0", "above_valence_band_eV": null, "below_conduction_band_eV": null}], "formation_energy_with_fermi_level_at_valence_band_top_eV": {"+1": -0.33, "0": null}, "formation_energy_with_fermi_level_in_mid_gap_eV": 0.2, "growth_for_these_energies": {"favours_the_defect": "most", "chemical_potentials_from_elements_at_0_K_eV": {"S": -0.61, "P": -0.35}, "in_equilibrium_with": ["solid RuPS from our own calculations"]}}, "ground_state": {"method": "r²SCAN", "program": "our DFT code", "energy_above_hull_meV_per_atom": 0, "magnetic_order": "none"}, "notes_on_the_results": {"notes": ["Aligned by the mean electrostatic potential, HSE06's valence-band top lies 0.35 eV below r²SCAN's, and its conduction-band bottom 0.07 eV above r²SCAN's, whose gap is 0.63 eV with the supercell's settings. Unless it is said below, a deep level stays put while those edges move, so its depth changes by that edge's shift.", "The level (+1/0) isn't settled: at a charge of 0, not every starting structure settled in the search for a distortion that traps its electron. It isn't known whether the defect can turn negative.", "At a charge of +1, it has 1 P at 2.25 Å and 3 Ru at 2.34 to 2.39 Å, where P had 1 P at 2.24 Å and 3 Ru at 2.37 Å.", "These further numbers aren't settled. A state at a charge of 0 isn't counted, since a carrier might trap itself more deeply. If it is counted, then by r²SCAN's own states, at +1, 0 and −1, (+1/0) lies 0.22 eV inside the conduction band.", "These numbers aren't settled, and are only for information. With the Fermi level at the valence-band top, the formation energy came out at 0.72 eV or less at a charge of 0. A bound isn't a run's energy, but that of the next charge with a weakly bound carrier added.", "With the Fermi level at the valence-band top, the formation energy is 2.26 eV at a charge of −1. By these runs that charge is never stable, and in a larger cell the defect may not keep it.", "With the Fermi level less than 0.33 eV above the valence-band top its energy is below zero, so it would form until it had pushed the Fermi level back.", "The remaining notes are on the crystal's structure and ground state.", "At its size, the gap in r²SCAN is typically 20 to 40% too narrow, by our tests, and can be under half the real one."]}, "run_times": {"this_property": ["Our DFT code, r²SCAN single point (6 atoms, 108 k-points): 4 s on 4 vCPUs (AMD EPYC).", "Our DFT code, HSE06 single point with band energies (6 atoms, 250 k-points, bands at 5 k-points): 52 s on 16 vCPUs (AMD EPYC).", "Our DFT code, r²SCAN single point with band energies (6 atoms, 250 k-points, bands at 4 k-points): 5 s on 4 vCPUs (AMD EPYC).", "Our DFT code, r²SCAN DFPT Γ-point phonons, permittivity and Born charges with their ground state (6 atoms, 270 k-points, further k-points of its own for the field's response): 18 s on 16 vCPUs (AMD EPYC).", "pydefect, finite-size charge corrections, 8 runs: 2 to 5 s each on 4 vCPUs (Intel Xeon), summing to 29 s.", "Its runs, timed or not, include those on the perfect crystal, and any on an element, but not those behind its hull of competing phases."]}}